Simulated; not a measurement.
{"formula": "Nb3V8Al", "space_group": "P3m1", "property": "orbital make-up of the electronic states", "method": {"name": "r²SCAN, with Löwdin's projections of the states", "program": "our DFT code", "known_error": "In our tests on 61 crystals, our DFT code and VASP agreed within 0.05 eV on a centre and 1 point on a share nine times in ten, but another choice of orbitals often changes a share by 10 to 60% of itself, and typically moves a centre by 0.1 eV, or by 0.3 for an early metal's d and 0.7 for a metal's p."}, "notes": ["Our DFT code projects the states on free atoms' orbitals, made orthogonal by Löwdin's method, and our own script averages over energy, so counts and shares are approximate.", "A shell's centre is the mean energy of the middle 80% of its filled states, over all its element's atoms, and its marks are the means around their 10% and 90% points. Its count includes its share of the bonds, so a formally empty shell has one too.", "Energies are from the Fermi level, and states are counted down to −17 eV. A shell may have gaps between its marks, so its centre is a mean and needn't be a level. Weight in a distant band can pull a mark far out, and the centre too.", "Densities of states are of both spins, and are converged to about 5%, except beside narrow peaks and in dips. Those at the Fermi level are averaged over about 0.1 eV, so beside a steep edge they take in its tail.", "The rest of the states lies in shells that aren't named, such as most elements' outer s, or in no orbital, as between the atoms. Most metals' empty p shells aren't projected on, so their neighbours' counts and shares take in part of that weight."], "values": {"filled_shells": {"Nb 4d": {"electrons_per_atom": 4.3, "centre_eV": -1.66, "lower_mark_eV": -3.4, "upper_mark_eV": -0.5}, "V 3d": {"electrons_per_atom": 4.0, "centre_eV": -1.39, "lower_mark_eV": -3.0, "upper_mark_eV": -0.3}, "Al 3p": {"electrons_per_atom": 2.6, "centre_eV": -2.68, "lower_mark_eV": -4.5, "upper_mark_eV": -0.8}}, "states_at_the_fermi_level_per_eV_per_atom": 1.11, "mean_states_per_eV_per_atom_in_ranges_from_the_fermi_level": {"−1.5 to 0 eV": 1.61, "−0.3 to 0 eV": 1.24, "0 to 0.3 eV": 1.03, "0 to 1.5 eV": 0.85}, "shares_at_the_fermi_level_percent": {"V 3d": 66, "Nb 4d": 18, "Al 3p": 2, "the rest": 14}, "states_at_the_fermi_level_per_eV_per_atom_of_its_element": {"Nb 4d": 0.81, "V 3d": 1.11, "Al 3p": 0.21}}, "structure": {"cell": {"a": 5.012, "c": 8.189}, "sites": [["Nb", "1a", 0, 0, 0], ["Nb", "1a", 0, 0, 0.3742], ["Nb", "1b", "1/3", "2/3", 0.4995], ["V", "1c", "2/3", "1/3", 0.439], ["V", "1c", "2/3", "1/3", 0.9403], ["V", "3d", 0.4981, 0.5019, 0.1855], ["V", "3d", 0.8366, 0.1634, 0.6865], ["Al", "1b", "1/3", "2/3", 0.8738]], "relaxed_in": "r²SCAN", "starting_structure": "a calculated one from the Alexandria database"}, "ground_state": {"method": "r²SCAN", "program": "our DFT code", "energy_above_hull_meV_per_atom": 108, "magnetic_order": "none"}, "notes_on_the_results": {"notes": ["Within 1.5 eV of the Fermi level the density of states, per eV and atom and averaged over about 0.1 eV, is highest (2.14) at −1.00 eV. It stays above half of that from −1.68 to +0.03 eV, which reaches beyond those 1.5 eV. Within 1.5 eV of the Fermi level it is lowest (0.56) at +0.90 eV."]}, "run_times": {"this_property": ["Our DFT code, r²SCAN single point with density of states (12 atoms, 320 k-points, 1,800-point k-mesh for the density of states): 56 s on 16 vCPUs (Intel Xeon)."]}}